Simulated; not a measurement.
{"step": "cyclo[CH(SiI2)CHCHCHCH]* → cyclo[CH(SiI)CHCHCHCH]* + I*", "face": "PtSi(011)", "about": "Part of a network of reactions for the thermal atomic layer deposition of PtSi on itself. The slab was cut from the crystal at rev-vdW-DF2's lattice (a = 5.657, b = 3.626, c = 5.967 Å), and is 8.2 Å thick, with its lowest 50% of atoms held and Si outermost. In rev-vdW-DF2 it had the lowest surface energy of 37 endings of 9 low-index faces that aren't polar, each in its smallest cell, at chemical potentials midway between those of the film's equilibria with its two neighbouring solids. In rev-vdW-DF2's tests of this slab with Cl, CO and an adatom, a finer k-mesh than the energies' moved an energy of adsorption by up to 0.02 eV (1.4%), and more held layers by 0.11 eV (9.7%), where the percentages are of those energies' mean size.", "method": "Plane-wave PAW DFT in our DFT code. rev-vdW-DF2 made the structures and vibrations, from starts that learned potentials proposed, and r²SCAN+rVV10, optB88-vdW and RPBE are single points on those structures. optB88-vdW is close kin to rev-vdW-DF2, so their agreement shows little, and RPBE has no dispersion, so it binds large fragments too weakly. A star marks what is adsorbed. Each fragment is alone in its cell on a clean face, where a film that grows is crowded and rough. Energies are electronic, with no zero-point energy unless they say so. The slab is Pt48Si48, with its lowest 48 atoms held, in a cell of 1.58 nm² by 25 Å, with a dipole correction. Its k-mesh is 2×2 shifted for structures and 2×2 shifted for energies, which are extrapolated from a Gaussian smearing of 0.2 eV. Each energy had a search for lower electronic states. rev-vdW-DF2's also tested for a magnet, and the other methods have spin only where it found one. Wavenumbers are with the slab held still, so by the reduced mass the stretch of a bond to one of its atoms is too low, by up to about half where that atom is much the lighter. Reactants and products are each at their lowest found, and apart, from runs that aren't among those timed here. Atoms count as bonded within 1.22 times the sum of their covalent radii plus 0.1 Å, and hollows of different stacking aren't told apart.", "search": "The learned potential PET-MAD began 18 scans and 40 guesses with the bonds half made, and refined the lowest, which it also tried at 24 other places. Another learned potential climbed from 32 copies of the lowest tops. DFT tried 3 of the lowest paths, and a lower one may exist. Moves between sites and conformers are taken to be faster than the step. One calculator jumped between all these structures, which is the likely cause of any warning on its trajectory's energy.", "known_errors": ["Against 15 barriers of small molecules on Ru, Rh, Ir and NiAl, derived from measurements (three are those of functionals that match molecular beams, one of them RPBE), the mean absolute error was 0.41 eV (46% of the mean size) in rev-vdW-DF2, 0.50 (55%) in r²SCAN+rVV10, 0.35 (39%) in optB88-vdW and 0.16 (18%) in RPBE. On average rev-vdW-DF2 put the 7 from the gas 0.56 eV (77%) too low, the 5 splittings on the surface 0.29 eV (31%) too low and the 3 recombinations 0.28 eV (22%) too high. In rev-vdW-DF2, 29 differences between them of over 0.2 eV (0.87 on average) were 58% off, and 86% had the right sign. So rev-vdW-DF2 missed our pass mark (0.2 eV and 25%, with differences under 50% off and 85% right in sign). RPBE met it. Trends between faces are barely tested. No measured case had a halogen, a precursor or a large ligand, or was on Mo or a silicide.", "A random 162 steps were searched again on PET-MAD alone, about three times as hard and from another seed. In rev-vdW-DF2 its top was over 0.1 eV lower (about 14% of a typical barrier) in 24, and that much higher in 11. Only 10 of the lower ones were converged saddles that lead to the products, and those were at most 0.5 eV lower.", "As a test of the program alone, VASP made r²SCAN+rVV10 single points on the same structures for 1099 steps of smaller fragments without spin. Its barriers differed from our DFT code's by a mean 0.004 eV (0.6% of their mean size), and by at most 0.03."], "outcome": "The top is a saddle that was converged on DFT's forces, with a negative curvature along its mode. DFT relaxations from its two sides gave the structures before and after it. Those could stop at 0.05 eV/Å, so either may be a shelf and no true minimum.", "top_above_the_reactants_eV": {"rev-vdW-DF2": 0.41, "r²SCAN+rVV10": 0.47, "optB88-vdW": 0.45, "RPBE": 0.35, "range": "0.12 eV, 29% of their mean size (0.06 eV without RPBE)"}, "reaction_energy_eV": {"rev-vdW-DF2": -0.3, "r²SCAN+rVV10": -0.41, "optB88-vdW": -0.31, "RPBE": -0.62, "range": "0.32 eV, 78% of their mean size (0.11 eV without RPBE)", "signs": "agree"}, "rates": {"about": "By transition-state theory, at kT/h over the highest in free energy of the top and the two sides, with no tunnelling, diffusion or count of equivalent paths. Where two fragments meet, a constant is per site, and is to be multiplied by both coverages. The adsorbate's atoms vibrate harmonically on a rigid slab, with imaginary modes and those under 50 cm⁻¹ raised to that, which understates the entropy of what is loosely bound.", "°C": [200, 300, 400], "forward": {"rev-vdW-DF2_zero_point_change_to_the_top_eV": -0.03, "rev-vdW-DF2_prefactor_over_the_top_at_300_°C_per_s": "3.9e+12", "log10_rate_constant_per_s": {"rev-vdW-DF2": [8.5, 9.2, 9.8], "r²SCAN+rVV10": [7.9, 8.7, 9.3], "optB88-vdW": [8.0, 8.9, 9.4], "RPBE": [9.2, 9.8, 10.2], "range": [1.3, 1.1, 0.9], "range_without_RPBE": [0.6, 0.5, 0.5]}}, "backward": {"rev-vdW-DF2_zero_point_change_to_the_top_eV": -0.02, "rev-vdW-DF2_prefactor_over_the_top_at_300_°C_per_s": "2.8e+12", "log10_rate_constant_per_s": {"rev-vdW-DF2": [5.0, 6.3, 7.3], "r²SCAN+rVV10": [3.3, 4.9, 6.0], "optB88-vdW": [4.5, 5.9, 6.9], "RPBE": [2.3, 4.1, 5.3], "range": [2.7, 2.2, 2.0], "range_without_RPBE": [1.7, 1.4, 1.3]}}}, "in_rev-vdW-DF2": {"apart": {"cyclo[CH(SiI2)CHCHCHCH]*": "I to 1 Si; Si to 1 Pt; C to 1 Si (×2)", "I*": "I to 1 Si", "cyclo[CH(SiI)CHCHCHCH]*": "Si to 1 Pt and 1 Si; C to 1 Si (×2)"}, "along_the_path": {"before": {"eV_against_the_top_on_the_structures_mesh": -0.19, "parting_Si2–I3_Å": 2.6, "bonded": "I to 1 Si; Si to 2 Pt; C to 1 Si (×2)"}, "top": {"eV_against_the_top_on_the_structures_mesh": 0.0, "parting_Si2–I3_Å": 3.03, "bonded": "I to 1 Si (×2); Si to 2 Pt; C to 1 Si (×2)"}, "after": {"eV_against_the_top_on_the_structures_mesh": -0.7, "parting_Si2–I3_Å": 4.92, "bonded": "I to 1 Si (×2); Si to 2 Pt; C to 1 Si (×2)"}}, "at_the_top": {"bonds_to_the_slab_Å": {"I1–Si(s)": [2.74], "Si2–Pt(s)": [2.45, 2.53], "I3–Si(s)": [2.89], "C6–Si(s)": [1.96], "C12–Si(s)": [1.99]}, "own_bonds_Å": {"I1–Si2": 2.7, "Si2–I3": 3.03, "Si2–C4": 1.93, "C4–C6": 1.55, "C6–C8": 1.5, "C8–C10": 1.35, "C4–C12": 1.58, "C10–C12": 1.5}, "bader_charge_e": -0.96, "bader_charges_e": {"I1": -0.33, "Si2": 1.36, "I3": -0.36, "C4": -0.6, "C6": -0.59, "C8": -0.05, "C10": -0.04, "C12": -0.55}, "work_function_eV": {"clean": 5.07, "with_it": 4.65}, "d_band_centre_of_the_bonded_atoms_when_clean_eV": -3.4, "largest_move_of_a_slab_atom_Å": 0.18, "wavenumbers_cm-1": "59i 29 44 65 77 90 120 132 152 209 242 287 344 367 455 606 660 721 748 758 855 901 915 956 977 1032 1042 1091 1097 1144 1212 1216 1299 1553 2902 2963 2984 3088 3111", "structure_Å": "I1 0.00 0.00 2.27; Si2 -2.13 -1.08 1.01; I3 -1.71 -3.65 2.55; C4 -3.54 -0.35 2.10; H5 -3.25 -0.47 3.16; C6 -4.86 -1.13 1.85; H7 -4.89 -2.09 2.40; C8 -5.91 -0.13 2.25; H9 -6.96 -0.40 2.39; C10 -5.41 1.12 2.30; H11 -5.99 2.02 2.51; C12 -3.96 1.17 1.92; H13 -3.34 1.84 2.54; Si(s) 0.92 -0.95 -0.13; Pt(s) -3.15 -0.23 -1.15; Pt(s) -1.08 -2.19 -0.90; Si(s) -0.40 -4.37 0.08; Si(s) -5.16 -1.43 -0.06; Si(s) -3.88 1.80 0.04"}}, "run_times": ["a search for a fragment's poses with the learned potential PET-MAD (109 atoms): 660 s on 16 vCPUs (AMD EPYC).", "a search for a step's saddles with the learned potential PET-MAD (109 atoms): 893 s on 16 vCPUs (Intel Xeon).", "rev-vdW-DF2 search for a saddle and its ends in our DFT code, with the learned potential PET-MAD choosing the steps, 2 runs (109 atoms): 708 to 1,232 s each on 16 vCPUs (AMD EPYC).", "rev-vdW-DF2 relaxation of a slab in our DFT code (96 atoms): 43 s on 16 vCPUs (AMD EPYC).", "rev-vdW-DF2 single point on a slab in our DFT code, with a search for lower electronic states, 3 runs (96 to 109 atoms): 25 to 311 s each on 16 vCPUs (AMD EPYC).", "r²SCAN+rVV10 single point on a slab in our DFT code, with a search for lower electronic states, 2 runs (96 to 109 atoms): 137 to 226 s each on 16 vCPUs (AMD EPYC).", "optB88-vdW single point on a slab in our DFT code, with a search for lower electronic states, 2 runs (96 to 109 atoms): 42 to 129 s each on 16 vCPUs (AMD EPYC, Intel Xeon).", "RPBE single point on a slab in our DFT code, with a search for lower electronic states, 2 runs (96 to 109 atoms): 25 to 63 s each on 16 vCPUs (AMD EPYC, Intel Xeon).", "searches for saddles and their ends with a learned potential, and not DFT (109 atoms): 23 s on one shared H100.", "rev-vdW-DF2 force constants of an adsorbate by finite differences in our DFT code, 3 runs (109 atoms): 617 to 1,239 s each on 16 vCPUs (AMD EPYC, Intel Xeon)."]}